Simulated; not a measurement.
{"formula": "Cd3As2", "space_group": "I4_1/acd", "property": "band gap", "units": {"band gap": "eV", "least direct gap": "eV"}, "notes": ["A calculated gap leaves out vibrations, spin–orbit coupling and excitons, unless its method names them. A gap of 0 means none, or one under 0.05 eV.", "The measured volume is a single paper's, mostly at room temperature, and other papers' can differ from it by 1 or 2%.", "The starting structure is a measured one from the Crystallography Open Database, with 80 atoms in the primitive cell.", "A method without structure_from relaxed the crystal itself. Its time sums all of its runs on this crystal, with any search of magnetic orders. A method with structure_from starts from that ground state, whose runs its time leaves out, and so does one with relaxed_again_from, which then relaxes the crystal by its own method. Runs on elements and free atoms, which many crystals share, are mostly left out too. Machines differ, so like runs' times can differ severalfold. K-points are counted before symmetry."], "calculated": {"the local density approximation": [{"method": "LDA", "program": "our DFT code", "values": {"band gap": 0.0}, "volume_above_measured_percent": -4.2, "vCPU_hours": 3.7, "longest_run": "Our DFT code, LDA single point with band energies (80 atoms, 32 k-points, bands at 40 k-points): 3.4 min on 16 vCPUs (AMD EPYC)"}], "GGAs": [{"method": "AM05", "program": "VASP 6.6.1", "values": {"band gap": 0.0}, "volume_above_measured_percent": 0.2}, {"method": "BLYP", "program": "our DFT code", "values": {"band gap": 0.0}, "volume_above_measured_percent": 15.1, "vCPU_hours": 3.8, "longest_run": "Our DFT code, BLYP single point with band energies (80 atoms, 3×3×3 k-mesh, bands at 37 k-points): 3.7 min on 16 vCPUs (Intel Xeon)"}, {"method": "PBE", "program": "VASP 6.6.1", "values": {"band gap": 0.0}, "volume_above_measured_percent": 6.0}, {"method": "PBE", "program": "our DFT code", "values": {"band gap": 0.0}, "volume_above_measured_percent": 5.9, "vCPU_hours": 3.4, "longest_run": "Our DFT code, PBE single point with band energies (80 atoms, 3×3×3 k-mesh, bands at 37 k-points): 2.3 min on 16 vCPUs (AMD EPYC)"}, {"method": "PBEsol", "program": "our DFT code", "values": {"band gap": 0.0}, "volume_above_measured_percent": -0.5, "vCPU_hours": 3.5, "longest_run": "Our DFT code, PBEsol single point with band energies (80 atoms, 32 k-points, bands at 40 k-points): 4.3 min on 16 vCPUs (Intel Xeon)"}, {"method": "PBEsol", "program": "VASP 6.6.1", "values": {"band gap": 0.0}, "volume_above_measured_percent": -0.5}, {"method": "revPBE", "program": "our DFT code", "values": {"band gap": 0.0}, "volume_above_measured_percent": 9.3, "vCPU_hours": 3.0, "longest_run": "Our DFT code, revPBE single point with band energies (80 atoms, 3×3×3 k-mesh, bands at 37 k-points): 2.4 min on 16 vCPUs (AMD EPYC)"}, {"method": "RPBE", "program": "our DFT code", "values": {"band gap": 0.0}, "volume_above_measured_percent": 10.7, "vCPU_hours": 3.1, "longest_run": "Our DFT code, RPBE single point with band energies (80 atoms, 3×3×3 k-mesh, bands at 37 k-points): 3.0 min on 16 vCPUs (AMD EPYC)"}], "GGAs with dispersion forces": [{"method": "BEEF-vdW", "program": "VASP 6.6.1", "values": {"band gap": 0.0}, "volume_above_measured_percent": 9.0}, {"method": "optB86b-vdW", "program": "VASP 6.6.1", "values": {"band gap": 0.0}, "volume_above_measured_percent": 2.2}, {"method": "optB88-vdW", "program": "VASP 6.6.1", "values": {"band gap": 0.0}, "volume_above_measured_percent": 4.7}, {"method": "PBE+D3", "program": "our DFT code", "values": {"band gap": 0.0}, "volume_above_measured_percent": 0.8, "vCPU_hours": 3.5, "longest_run": "Our DFT code, PBE+D3 single point with band energies (80 atoms, 32 k-points, bands at 40 k-points): 5.0 min on 16 vCPUs (Intel Xeon)"}, {"method": "rev-vdW-DF2", "program": "VASP 6.6.1", "values": {"band gap": 0.0}, "volume_above_measured_percent": 3.0}, {"method": "revPBE+D3", "program": "our DFT code", "values": {"band gap": 0.0}, "volume_above_measured_percent": -1.6, "vCPU_hours": 3.3, "longest_run": "Our DFT code, revPBE+D3 single point with band energies (80 atoms, 32 k-points, bands at 40 k-points): 3.7 min on 16 vCPUs (Intel Xeon)"}, {"method": "rVV10", "program": "VASP 6.6.1", "values": {"band gap": 0.0}, "volume_above_measured_percent": 7.6}, {"method": "vdW-DF-cx", "program": "VASP 6.6.1", "values": {"band gap": 0.0}, "volume_above_measured_percent": 0.2}, {"method": "vdW-DF2", "program": "VASP 6.6.1", "values": {"band gap": 0.0}, "volume_above_measured_percent": 19.3}, {"method": "vdW-DF3-opt2", "program": "VASP 6.6.1", "values": {"band gap": 0.0}, "volume_above_measured_percent": 2.4}], "meta-GGAs": [{"method": "LAK", "program": "VASP 6.6.1", "values": {"band gap": 0.0}, "volume_above_measured_percent": 9.2}, {"method": "MS2", "program": "VASP 6.6.1", "values": {"band gap": 0.0}, "volume_above_measured_percent": -0.6}, {"method": "OFR2", "program": "VASP 6.6.1", "values": {"band gap": 0.0}, "volume_above_measured_percent": -0.4}, {"method": "revTPSS", "program": "VASP 6.6.1", "values": {"band gap": 0.0}, "volume_above_measured_percent": 0.6}, {"method": "r²SCAN", "program": "our DFT code", "values": {"band gap": 0.0}, "volume_above_measured_percent": 2.3, "vCPU_hours": 4.1, "longest_run": "Our DFT code, r²SCAN relaxation (80 atoms, 3×3×3 k-mesh, 5 steps): 4.0 min on 16 vCPUs (Intel Xeon)"}, {"method": "r²SCAN", "program": "VASP 6.6.1", "values": {"band gap": 0.0}, "volume_above_measured_percent": 2.2}, {"method": "r²SCAN+D3", "program": "our DFT code", "values": {"band gap": 0.0}, "volume_above_measured_percent": 0.3, "vCPU_hours": 3.4, "longest_run": "Our DFT code, r²SCAN+D3 single point with band energies (80 atoms, 32 k-points, bands at 40 k-points): 3.3 min on 16 vCPUs (AMD EPYC)"}, {"method": "r²SCAN+D4", "program": "our DFT code", "values": {"band gap": 0.0}, "volume_above_measured_percent": 0.9, "vCPU_hours": 3.9, "longest_run": "Our DFT code, r²SCAN+D4 relaxation (80 atoms, 3×3×3 k-mesh, 5 steps): 5.4 min on 16 vCPUs (Intel Xeon)"}, {"method": "r²SCAN+rVV10", "program": "our DFT code", "values": {"band gap": 0.0}, "volume_above_measured_percent": 0.5, "vCPU_hours": 4.1, "longest_run": "Our DFT code, r²SCAN+rVV10 relaxation (80 atoms, 3×3×3 k-mesh, 4 steps): 4.6 min on 16 vCPUs (Intel Xeon)"}, {"method": "SCAN", "program": "VASP 6.6.1", "values": {"band gap": 0.0}, "volume_above_measured_percent": 1.2}], "hybrid functionals": [{"method": "PBE0", "program": "our DFT code", "caution": "Some of these results are doubtful; see the notes after them.", "values": {"band gap": 0.53, "least direct gap": 0.53}, "volume_above_measured_percent": 2.8, "vCPU_hours": 11, "longest_run": "Our DFT code, PBE0 relaxation (80 atoms, 4 k-points, 4 steps): 7.2 min on 32 vCPUs (Intel Xeon)", "notes_on_the_results": {"notes": ["PBE0 is meant for wide gaps. In our tests, those that it put under 5 eV were 0.5 eV too wide on average."]}}, {"method": "r²SCAN0", "program": "our DFT code", "notes": ["r²SCAN0 is meant for wide gaps. In our tests, those that it put under 5 eV were 0.8 eV too wide on average."], "values": {"band gap": 0.86, "least direct gap": 0.86}, "volume_above_measured_percent": 1.2, "vCPU_hours": 10, "longest_run": "Our DFT code, r²SCAN single point with band energies (80 atoms, 3×3×3 k-mesh, bands at 40 k-points): 5.7 min on 16 vCPUs (Intel Xeon)"}]}, "without_a_value": [{"methods": ["HSE06 in our DFT code", "HSEsol in our DFT code", "r²SCAN in ABINIT", "r²SCAN-L in VASP"], "why": "It gave no result. It was stopped before it finished."}, {"methods": ["HSE06+D3 in our DFT code"], "why": "It ran, and gave no value of this that we count. Its report says: Band gap (HSE06+D3): no result, since the search for the band edges couldn't be completed."}, {"methods": ["B3LYP in our DFT code"], "why": "It ran, and gave no value of this that we count. Its report says: Band gap (B3LYP): no result, since the search for the band edges couldn't be completed."}, {"methods": ["r²SCANh in our DFT code"], "why": "It ran, and gave no value of this that we count. Its report says: Band gap (r²SCANh): no result, since the search for the band edges couldn't be completed."}, {"methods": ["HSE06 in VASP"], "why": "It gave no result. The cell is over our size limit for HSE06 in VASP, which counts its volume, electrons and k-points."}]}